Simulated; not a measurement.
{"subject": "Diffusion of one Ta adatom on graphene under 3% of biaxial tension", "series": ["Adatoms on graphene under 3% of biaxial tension, in which the adatom changes", "Ta adatoms on graphene, under strain, in which the biaxial strain changes"], "substrate": "The cell has C₅₀ and one adatom, in 12.64 × 12.64 Å at 60°, and is 15.5 Å high. The sheet is free-standing, with no atom held, and its unstrained r²SCAN+rVV10 lattice constant is 2.455 Å. The clean slab was relaxed in each semilocal method, also from one random shake, which found nothing lower by over 0.02 eV.", "method": {"r²SCAN+rVV10": "Plane-wave PAW in the DFT code, with a cutoff of 450 eV (the middle of a smooth one), 4 × 4 k-points centred on Γ, Gaussian smearing of 0.05 eV extrapolated to zero, and a dipole correction. Spin is collinear, with a free moment. Each site and saddle is converged to 0.03 eV/Å on DFT's own forces, and each saddle's DFT curvature along its path is negative or nearly zero, unless a doubt says otherwise. Forces had an SCF tolerance of 1e-6 eV an atom, which is looser than the default. Each energy had the default, and the program's search for lower electronic states.", "rev-vdW-DF2": "Converged in the same way at its own lattice constant (+0.4%), with a cutoff of 420 eV. Its points began at r²SCAN+rVV10's, and it had no search of its own for other sites or paths.", "PBEsol": "Converged in the same way at its own lattice constant (+0.2%), with a cutoff of 420 eV. Its points began at r²SCAN+rVV10's, and it had no search of its own for other sites or paths.", "search": "The learned potential PET-MAD-S v1.6.0 and then PET-OMat-S v1.0.0, corrected to this case's 16 r²SCAN+rVV10 points, proposed the structures. From 4 unlike places it found 1 site and traced 1 path between sites. Exchange with the surface's atoms isn't covered. Every energy here is DFT's, but which sites a saddle joins, and the stability of each point in other directions, rest on that corrected potential.", "left_out": "The energies have no zero-point or thermal part, and no spin–orbit coupling. The cell is neutral, and the surface has no defects but those named."}, "known_errors": ["Against 87 measured barriers on flat faces, mostly of metals, r²SCAN+rVV10's median error is 26% (0.08 eV), more often too high than too low, which misses our mark of 20%. Between cases that share an adatom or a substrate and differ by over 0.1 eV, it has the right order in 169 of 186 pairs, with a mean error of 47% of the mean difference. The measurements have errors too, and those of different laboratories sometimes differ severalfold. Only 9 of them aren't on metals (Ge(001), Si(001), TiO2(110), graphene), and there the median error is 31% (0.09 eV), or 26% in PBEsol.", "Against 26 measured adsorption energies of metal atoms, nearly all on metals, r²SCAN+rVV10's median error is 26% (0.53 eV; always guessing the measured median gives 15%), and it binds too strongly in 21. That misses our mark of 10%.", "A harder search from other starts, begun on another potential, was made for 10 random cases of this sort. It changed 1 of 8 barriers by over 0.03 eV (+0.03 eV), and 1 more had a value in only one of the searches. Rearranged structures are only met by chance, and it met one over 0.1 eV below the usual search's lowest in none of those cases. In one its lowest site was 0.4 eV (15%) higher.", "In 5 random cases on sheets, a wider cell changed barriers by a mean of 0.01 eV (2% of their mean size) and at most 0.02 eV, and adsorption energies by a mean of 0.03 eV (1% of their mean size) and at most 0.08 eV. In 1 case the larger cell gave no barrier."], "meanings": "An adsorption energy is from the clean slab and the free atom, and is negative where the atom binds. A barrier for hopping is the highest saddle on the lowest route that was found from the adatom's lowest site to a copy of it, less that site's energy. A structure counts as rearranged, and not as a site, if an atom of the slab has left its place, or if the adatom lies over 2 Å below where it would touch the slab from above (by covalent radii).", "doubts": ["Some of these results are doubtful; see the notes after them."], "energies_eV": {"barrier for hopping, in the easiest direction": {"r²SCAN+rVV10": 0.686}, "adsorption energy": {"r²SCAN+rVV10": -2.101}}, "agreement_between_methods": ["The barrier for hopping spans 0.213 eV among these 3 methods, or 28% of their mean size.", "The adsorption energy spans 0.571 eV among these 3 methods, or 26% of their mean size.", "They agree on the sign of each energy that more than one of them gives."], "rates_per_second": {"about": "At 25, 100, 250 and 400 °C, for crossing one copy of that saddle from the site that its barrier counts from, by transition-state theory with no tunnelling or recrossing. Every method takes r²SCAN+rVV10's prefactors, which treat the adatom alone, on a held slab, as a quantum harmonic oscillator. The prefactors haven't been checked against measurements, and an error of 0.1 eV in a barrier changes a rate 49-fold at 25 °C and 5.6-fold at 400 °C.", "hopping, in the easiest direction": {"prefactor": "3.5e12, 3.5e12, 3.4e12, 3.4e12 (from vibrations of 2.1, 2.1 and 3.9 THz at the site, and 1.3 and 3.8 THz across the saddle)", "r²SCAN+rVV10": "8.8e0, 1.9e3, 8.5e5, 2.5e7", "rev-vdW-DF2": "1.3e0, 4.1e2, 2.9e5, 1.1e7", "PBEsol": "2.2e-3, 2.5e0, 7.5e3, 6.4e5", "fastest_over_slowest": "4.0e3, 7.5e2, 1.1e2, 39"}}, "routes_in_r²SCAN+rVV10": {"barrier for hopping, in the easiest direction": "Routes of this height span the whole plane. On the corrected potential one of them has 1 move, of 2.5 Å, and advances by (1.3, -2.2) Å."}, "sites_and_saddles_in_r²SCAN+rVV10": {"lowest site": {"place": "a hexagon's centre", "nearest_neighbours_A": "6 C at 2.38", "height_over_the_clean_slab's_outermost_atom_A": 1.84, "most_displaced_atom_of_the_slab": "C, by 0.03 Å", "adatom's_Bader_charge_e": 0.85, "adatom's_Hirshfeld_moment_muB": 2.97, "cell's_moment_muB": 3.81, "change_in_the_work_function_eV": -0.42, "atoms_around_the_adatom_A": "Ta 0.00 0.00 0.00; C 0.00 -1.47 -1.87; C -1.28 -0.74 -1.87; C 1.28 -0.74 -1.86; C 0.00 1.48 -1.86; C 1.28 0.74 -1.86; C -1.28 0.74 -1.86; C 0.00 -2.94 -1.84; C -2.55 -1.47 -1.84; C 2.55 -1.47 -1.84; C -2.55 1.47 -1.84; C 2.55 1.47 -1.84; C 0.00 2.94 -1.84"}, "saddle of the hop": {"energy_over_the_lowest_site_eV": 0.686, "place": "a bond's middle", "nearest_neighbours_A": "2 C at 2.26", "height_over_the_clean_slab's_outermost_atom_A": 2.09, "most_displaced_atom_of_the_slab": "C, by 0.04 Å", "adatom's_Bader_charge_e": 0.7, "adatom's_Hirshfeld_moment_muB": 3.5, "cell's_moment_muB": 4.25, "change_in_the_work_function_eV": -0.71, "adatom's_rough_share_of_the_motion_along_the_path": 0.94, "atoms_around_the_adatom_A": "Ta 0.00 0.00 0.00; C 0.64 0.37 -2.13; C -0.65 -0.37 -2.13; C 1.91 -0.37 -2.10; C 0.63 1.84 -2.10; C -0.64 -1.85 -2.10; C -1.92 0.37 -2.10; C 1.90 -1.83 -2.09; C -0.63 2.56 -2.09; C -1.91 1.83 -2.09; C 0.63 -2.57 -2.09; C 3.17 0.36 -2.10; C 1.90 2.56 -2.10; C -1.90 -2.57 -2.09; C -3.17 -0.37 -2.10"}}, "clean_surface": {"work_function_eV": {"r²SCAN+rVV10": 4.52, "rev-vdW-DF2": 4.64, "PBEsol": 4.55}}, "free_atom": {"moment_muB": {"r²SCAN+rVV10": 3.0, "rev-vdW-DF2": 3.0, "PBEsol": 3.0}}, "notes_on_the_results": {"doubts": ["In PBEsol the spin differs between a site and its saddle. The barrier assumes that it changes freely, and a crossing of the two states elsewhere on the path could lie higher."]}, "run_times": ["r²SCAN+rVV10 scan of a sheet's lattice constant in the DFT code (2 atoms): 6 s on 8 vCPUs (AMD EPYC).", "r²SCAN+rVV10 relaxation of a clean slab (50 atoms): 73 s on 16 vCPUs (AMD EPYC).", "search for sites and paths on the learned potential PET-MAD-S v1.6.0 (51 atoms): 73 s on 8 vCPUs (Intel Xeon).", "r²SCAN+rVV10 single points that steer the search in the DFT code, 4 runs (51 atoms): 13 to 23 s each on one H100.", "search for sites and paths on the learned potential PET-OMat-S v1.0.0, corrected to the DFT points so far, 3 runs (51 atoms): 54 to 137 s each on 8 vCPUs (AMD EPYC, Intel Xeon).", "r²SCAN+rVV10 points that settle a minimum, and its search for lower states, in the DFT code (51 atoms): 37 s on one H100.", "r²SCAN+rVV10 points that settle a saddle, and its search for lower states, in the DFT code (51 atoms): 60 s on one H100.", "r²SCAN+rVV10 single point of a clean slab, with the search for lower states, in the DFT code (50 atoms): 73 s on 16 vCPUs (AMD EPYC).", "r²SCAN+rVV10 states of a free atom in the DFT code (1 atoms): 49 s on 8 vCPUs (AMD EPYC).", "r²SCAN+rVV10 single points for the adatom's vibrations in the DFT code, 2 runs (51 atoms): 22 to 23 s each on one H100.", "rev-vdW-DF2 scan of a sheet's lattice constant in the DFT code (2 atoms): 8 s on 8 vCPUs (AMD EPYC).", "rev-vdW-DF2 relaxation of a clean slab, 2 runs (50 atoms): 15 to 182 s each on 16 vCPUs (AMD EPYC).", "rev-vdW-DF2 single point of a clean slab, with the search for lower states, in the DFT code (50 atoms): 50 s on 16 vCPUs (AMD EPYC).", "rev-vdW-DF2 states of a free atom in the DFT code (1 atoms): 31 s on 8 vCPUs (AMD EPYC).", "rev-vdW-DF2 points that settle a minimum, and its search for lower states, in the DFT code (51 atoms): 26 s on one H100.", "rev-vdW-DF2 points that settle a saddle, and its search for lower states, in the DFT code (51 atoms): 47 s on one H100.", "PBEsol scan of a sheet's lattice constant in the DFT code (2 atoms): 5 s on 8 vCPUs (AMD EPYC).", "PBEsol relaxation of a clean slab, 2 runs (50 atoms): 15 to 53 s each on 16 vCPUs (AMD EPYC, Intel Xeon).", "PBEsol single point of a clean slab, with the search for lower states, in the DFT code (50 atoms): 50 s on 16 vCPUs (Intel Xeon).", "PBEsol states of a free atom in the DFT code (1 atoms): 16 s on 8 vCPUs (AMD EPYC).", "PBEsol points that settle a minimum, and its search for lower states, in the DFT code (51 atoms): 32 s on one H100.", "PBEsol points that settle a saddle, and its search for lower states, in the DFT code (51 atoms): 40 s on one H100."]}